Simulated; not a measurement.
{"formula": "Hg5O4Br2", "space_group": "Ibam", "property": "spin–orbit splittings at the band edges", "method": {"name": "r²SCAN with spin–orbit coupling", "program": "dft", "known_error": "In our tests on 11 semiconductors with no atom heavier than tellurium, r²SCAN's split-off energies were typically 5% under the measured ones (in Carrier and Wei, arXiv:cond-mat/0403409), while its gaps are usually too narrow, and its spin splittings have had only one test against measurement (Sakano et al., arXiv:1205.3005)."}, "notes": ["The bands, and so the gap, were made self-consistent with spin–orbit coupling, with no atom moved.", "The crystal has an inversion, which with time reversal keeps every level twofold, so no band's spins are split.", "Coordinates of k are in the reciprocal axes of the conventional cell."], "caution": "The crystal's structure or ground state is in some doubt; see the notes after the results.", "structure": {"cell": {"a": 6.247, "b": 12.058, "c": 11.678}, "sites": [["Hg", "4a", 0, 0, 0.25], ["Hg", "8g", 0, 0.3433, 0.25], ["Hg", "8j", 0.2148, 0.1421, 0], ["O", "16k", 0.2028, 0.1437, 0.178], ["Br", "8j", 0.2313, 0.3924, 0]], "relaxed_in": "r²SCAN", "starting_structure": "a measured one from the Crystallography Open Database"}, "values": {"r²SCAN_gap_without_the_coupling_eV": 0.4, "r²SCAN_gap_with_the_coupling_eV": 0.36, "valence_top_at": "near k = (0.51, 0.01, 0.29)", "conduction_bottom_at": "Γ", "valence_spin_splitting_meV": 0, "valence_spin_splitting_coefficient_α_eV_Å": 0, "conduction_spin_splitting_meV": 0, "conduction_spin_splitting_coefficient_α_eV_Å": 0}, "ground_state": {"method": "r²SCAN", "program": "dft", "energy_above_hull_meV_per_atom": 0, "magnetic_order": "none"}, "notes_on_the_results": {"notes": ["Without the coupling, neither edge is a threefold level that lies clear of the other bands, so no split-off energy is given.", "The remaining notes are on the crystal's structure and ground state.", "The ground state's band edges weren't searched for again with spin–orbit coupling, so its gap with that may be too wide.", "In r²SCAN, a gap as narrow as this crystal's is often half the real one, or less."]}, "run_times": {"this_property": ["r²SCAN+SOC single point with band energies (22 atoms, 45 k-points, with a search for the band edges over many further k-points): 31 s on 16 vCPUs (AMD EPYC)."]}}